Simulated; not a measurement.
{"formula": "Y2ZrCo2", "space_group": "P4/mbm", "property": "altermagnetism and spin splitting", "method": {"name": "r²SCAN", "program": "dft", "known_error": "Its classing of a given order agreed with a second analysis for all 137 antiferromagnets in our tests, so it is as sure as the calculated order and structure."}, "notes": ["The remaining notes are on the crystal's structure and ground state.", "r²SCAN puts the magnetic metals Cr, Fe and Co too low in energy beside many of their compounds, so one that has been made can seem unstable, most of all where that element is among its competing phases.", "r²SCAN can give a metal moments that are too large, or that the real one lacks, and can choose the wrong order."], "structure": {"cell": {"a": 6.711, "c": 4.575}, "sites": [["Y", "4g", 0.1776, 0.6776, 0], ["Zr", "2b", 0, 0, 0.5], ["Co", "4h", 0.3845, 0.8845, 0.5]], "relaxed_in": "r²SCAN", "starting_structure": "a calculated one from the Alexandria database"}, "values": {"is_altermagnet": false, "largest_spin_moment_within_a_sphere_μB": 1.06, "best_other_order_less_best_altermagnet_meV_per_magnetic_atom": -25}, "ground_state": {"method": "r²SCAN", "program": "dft", "energy_above_hull_meV_per_atom": 155, "magnetic_order": "antiferromagnetic"}, "notes_on_the_results": {"notes": ["In the calculated order, spins are parallel out to 3.81 Å, and opposed in all of the Co–Co pairs at 4.57 Å and in all at 5.07 Å. The real crystal's pattern can be another.", "It isn't an altermagnet, since a translation takes one spin's atoms to the other's, which makes the two spins' bands the same at every k-point. Of the orders that were searched, the best altermagnet lies 25 meV per Co higher. That compares the best order of each sort on the structure and k-points of the search's rougher runs, and so leaves out what each gains by relaxing.", "The remaining notes are on the crystal's structure and ground state.", "Another structure of this formula, one from Alexandria in space group Immm, lies 54 meV per atom below the crystal."]}}